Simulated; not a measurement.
{"formula": "Ca6CuSb2", "space_group": "P-62m", "property": "orbital make-up of the electronic states", "method": {"name": "r²SCAN+rVV10, with Löwdin's projections of the states", "program": "our DFT code", "known_error": "In our tests on 61 crystals, our DFT code and VASP agreed within 0.05 eV on a centre and 1 point on a share nine times in ten, but another choice of orbitals often changes a share by 10 to 60% of itself, and typically moves a centre by 0.1 eV, or by 0.3 for an early metal's d and 0.7 for a metal's p."}, "notes": ["Our DFT code projects the states on free atoms' orbitals, made orthogonal by Löwdin's method, and our own script averages over energy, so counts and shares are approximate.", "A shell's centre is the mean energy of the middle 80% of its filled states, over all its element's atoms, and its marks are the means around their 10% and 90% points. Its count includes its share of the bonds, so a formally empty shell has one too.", "Energies are from the Fermi level, and states are counted down to −12 eV, or −17 for Sb 5s and Sb 5p. A shell may have gaps between its marks, so its centre is a mean and needn't be a level. Weight in a distant band can pull a mark far out, and the centre too.", "Densities of states are of both spins, and are converged to about 5%, except beside narrow peaks and in dips. Those at the Fermi level are averaged over about 0.1 eV, so beside a steep edge they take in its tail.", "The empty d shell of Ca is projected on for the shares, and not for the counts.", "The d shell of Ca is wide enough to take in part of the neighbours' states, so its weight at the Fermi level can be too high.", "These states are calculated without spin–orbit coupling, which would split Sb 5p."], "caution": "Some of these results are doubtful; see the notes after them.", "values": {"filled_shells": {"Cu 3d": {"electrons_per_atom": 9.8, "centre_eV": -2.63, "lower_mark_eV": -2.8, "upper_mark_eV": -2.5}, "Sb 5s": {"electrons_per_atom": 1.8, "centre_eV": -9.39, "lower_mark_eV": -9.7, "upper_mark_eV": -7.4}, "Sb 5p": {"electrons_per_atom": 5.0, "centre_eV": -2.55, "lower_mark_eV": -3.6, "upper_mark_eV": -1.2}}, "states_at_the_fermi_level_per_eV_per_atom": 0.13, "mean_states_per_eV_per_atom_in_ranges_from_the_fermi_level": {"−1.5 to 0 eV": 0.41, "−0.3 to 0 eV": 0.47, "0 to 0.3 eV": 0.1, "0 to 1.5 eV": 0.82}, "shares_at_the_fermi_level_percent": {"Ca 3d": 52, "Sb 5p": 6, "Cu 3d": 1, "Sb 5s": 1, "the rest": 40}, "states_at_the_fermi_level_per_eV_per_atom_of_its_element": {"Ca 3d": 0.1, "Cu 3d": 0.01, "Sb 5s": 0.003, "Sb 5p": 0.036}}, "structure": {"cell": {"a": 8.281, "c": 4.541}, "sites": [["Ca", "3f", 0.4116, 0, 0], ["Ca", "3g", 0.7536, 0, 0.5], ["Cu", "1a", 0, 0, 0], ["Sb", "2d", "1/3", "2/3", 0.5]], "relaxed_in": "r²SCAN+rVV10", "starting_structure": "a calculated one from the Alexandria database"}, "ground_state": {"method": "r²SCAN+rVV10", "program": "our DFT code", "energy_above_hull_meV_per_atom": 48, "magnetic_order": "none"}, "notes_on_the_results": {"notes": ["Within 1.5 eV of the Fermi level the density of states, per eV and atom and averaged over about 0.1 eV, is highest (1.45) at +0.90 eV. Within 1.5 eV of the Fermi level it is lowest (0.028) at −1.10 eV.", "The rest of the states lies in shells that aren't named, such as most elements' outer s, or in no orbital, as between the atoms. At the Fermi level it is so large that the named shells are a poor description. Most metals' empty p shells aren't projected on, so their neighbours' counts and shares take in part of that weight."]}, "run_times": {"this_property": ["Our DFT code, r²SCAN+rVV10 single point with density of states, 2 runs (9 atoms, 200 k-points, 1,215-point k-mesh for the density of states): 28 to 30 s each on 16 vCPUs (AMD EPYC).", "Of these, the runs added for the analysis of the shells (methods run: r²SCAN+rVV10) used 8.0 vCPU-minutes.", "Of these, the runs added for the analysis of the Fermi level (methods run: r²SCAN+rVV10) used 7.5 vCPU-minutes.", "A calculation may also rest on runs that weren't added for it."]}}